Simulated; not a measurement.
{"formula": "Rh3Ir", "space_group": "I4/mmm", "property": "relaxed structure and formation energy", "method": {"name": "r²SCAN", "program": "dft", "known_error": "On alloys and other crystals with few anions or none in our tests, it missed measured formation enthalpies by 0.05 eV per atom and volumes by 1.5% on average. Its competing phases and elements may have used one too. Put on one zero, their energies agreed within 0.13 meV per atom in nine of ten, but about one magnetic run in fifty ended in another state."}, "notes": ["A learned potential took the relaxation's first steps, and DFT finished it. No distortion of lower symmetry was looked for, except any that an order of spins or orbitals brings, so the crystal may be unstable against one.", "The values with spin–orbit coupling rest on a further run, with no atom moved. All the others leave it out.", "The hull is built from a list of measured and predicted phases of these elements, in the same method. Most of those were relaxed by a learned potential and then loosely by DFT, which in a few left the potential's cell as it was.", "In our tests the cohesive energies of 22 transition metals missed by 0.4 eV per atom on average, and a compound carries its elements' errors in proportion.", "The states at the Fermi level are averaged over about 0.1 eV.", "A label such as Rh1 counts that element's sites, in the structure's order.", "The formation energy is relative to fcc Rh and fcc Ir.", "The relaxed crystal is itself among the listed phases, one from the Materials Project."], "structure": {"cell": {"a": 3.809, "c": 7.622}, "sites": [["Rh", "2a", 0, 0, 0], ["Rh", "4d", 0, 0.5, 0.25], ["Ir", "2b", 0, 0, 0.5]], "relaxed_in": "r²SCAN", "before_relaxation": {"source": "a calculated one from the Materials Project", "space_group": "I4/mmm", "cell": {"a": 3.814, "c": 7.639}, "sites": [["Rh", "2a", 0, 0, 0], ["Rh", "4d", 0, 0.5, 0.25], ["Ir", "2b", 0, 0, 0.5]]}}, "values": {"formation_energy_eV_per_atom": -0.018, "energy_above_hull_meV_per_atom": 3, "cohesive_energy_eV_per_atom": 5.88, "band_gap_eV": 0.0, "states_at_fermi_level_per_eV_per_atom": 1.1, "unenhanced_sommerfeld_coefficient_mJ_per_K2_per_mol_of_atoms": 2.59, "density_g_per_cm3": 15.05, "volume_Å3_per_atom": 13.82, "magnetic_order": "none", "formation_energy_with_spin_orbit_eV_per_atom": -0.026, "band_gap_with_spin_orbit_eV": 0.0, "states_at_fermi_level_with_spin_orbit_per_eV_per_atom": 1.12, "dimensions_of_bonding": 3, "is_polar": false, "nearest_neighbours_Å": {"Rh–Ir": 2.69, "Rh–Rh": 2.69}, "neighbours": {"Rh1": "4 Ir at 2.69 Å and 8 Rh at 2.69 Å [cuboctahedron]", "Rh2": "8 Rh at 2.69 Å and 4 Ir at 2.69 Å [cuboctahedron]", "Ir": "12 Rh at 2.69 Å [cuboctahedron]"}, "shortest_distances_of_other_pairs_Å": {"Ir–Ir": 3.81}, "lowest_mixture_of_other_formulas": [{"formula": "Rh4Ir", "space_group": "I4/m", "share_of_atoms": 0.625, "formation_energy_eV_per_atom": -0.018, "structure_is_from": "Alexandria"}, {"formula": "Rh2Ir", "space_group": "Immm", "share_of_atoms": 0.375, "formation_energy_eV_per_atom": -0.025, "structure_is_from": "Alexandria"}], "energy_above_that_mixture_meV_per_atom": 3}, "notes_on_the_results": {"notes": ["Another structure of this formula, one from the Materials Project in space group Pm-3m, lies 8 meV per atom above the crystal.", "No lower state came from starting with parallel or opposed spins."]}, "run_times": {"relaxation_and_ground_state": ["r²SCAN single point, 16 runs: from 3 s (4 atoms, 600 k-points, light settings) to 22 s (8 atoms, 300 k-points, spin-polarised, light settings) on 4 vCPUs, summing to 2.3 min.", "r²SCAN relaxation, 2 runs (4 atoms, 5 steps): 4 s (800 k-points) and 6 s (3,888 k-points) on 16 vCPUs (AMD EPYC).", "r²SCAN single point with band energies (4 atoms, 800 k-points, bands at 301 k-points): 7 s on 4 vCPUs (Intel Xeon 6975P-C).", "r²SCAN single point with density of states (4 atoms, 15×15×15 k-mesh): 15 s on 4 vCPUs (Intel Xeon Platinum 8488C).", "r²SCAN+SOC single point with density of states (4 atoms, 15×15×15 k-mesh): 3 s on one H100 GPU.", "Together these used 13 vCPU-minutes and 3 s of an H100."]}}